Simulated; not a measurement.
{"material": "amorphous Mg₀.₇In₀.₃O₁.₁₅ on Ge", "family": "amorphous insulators on silicon, germanium and other cubic channels", "design": {"channel": "Ge", "host": "Mg", "guest": "In", "share": 0.3, "nitrogen": 0}, "what": "one periodic stack of amorphous Mg₀.₇In₀.₃O₁.₁₅ and Ge(001), with two interfaces", "formula": "In22Mg51Ge88O100", "method": "A stack is periodic, with two abrupt interfaces on Ge(001), and has no native oxide, interlayer, hydrogen or fixed charge. The insulator has just enough extra anions to take the electrons of the faces' cut bonds. The insulator was melted and quenched between the faces by the learned potential PET-MAD, with every mass set to 25 u, under restraints that keep the channel whole, its back bonds free of anions, the anions apart and the film unpolarised. Then r²SCAN relaxed it for up to about eight steps at one k-point, with the channel's inner planes held, and lined up the two sides by the potentials at their atoms. The insulator's edges are medians over 6 cells of the glass alone, which PET-MAD quenched and r²SCAN relaxed. They are from PBE0 with 1/ε∞ of exact exchange, in one snapshot of PET-MAD's zero-point and 300 K vibrations. The channel's edges are HSE06's at r²SCAN's lattice, with the valence edge raised as spin–orbit coupling raises r²SCAN's. The code is our DFT code, but for the channel's lattice and spin–orbit shift and the glass's ε∞, which are VASP's.", "check_against_measurements": {"summary": "This method failed its check, against internal photoemission from one group on 12 channels and photoemission from seven groups on silicon. Between channels, a change in the insulator's conduction edge over the channel's valence edge was 0.68 eV off (root mean square), where 0.5 was allowed and predicting no change gives 0.70. A change of insulator was 0.69 eV off for electrons, against 0.64, and 0.87 for holes, against 0.92. Without silica, both were about twice as far off as predicting no change. Against internal photoemission, the conduction edges of insulators other than silica lay 0.5 eV too low on silicon, on average, and 0.5 eV too high on germanium. Barriers for holes were 0.7 eV too high on average, and Al₂O₃'s and HfO₂'s on silicon 0.9 to 2.3 eV too high. Nine of the alloy channels weren't compared, SiGe among them. The channel's gap, which the barrier for electrons subtracts, is unchecked, as are the density, the permittivity and the bonds.", "properties": {}}, "caveats": ["The potential feels no long-range field, and it sets where the ions near the interface end up, and so the interface's dipole. Melting eight pairs again in r²SCAN moved their mean barriers by up to 0.7 eV, and the standard errors leave that out.", "A stack has a gap if r²SCAN gives it over 0.3 eV at its one k-point. The others are averaged in, and the mean is unsound if they are the majority.", "By our own rule, a cell is partly crystallised if its cations' strongest Bragg peak is over half a perfect crystal's. Glassy ones have 0.15 to 0.4 of it, and some lie between.", "The hybrid's gaps of these glasses can miss those of real films by about 2 eV either way. Silica's is 9.9 eV against a measured 8.9 (Afanas'ev and Stesmans, 2000)."], "this_stack": {"electron_barrier_ev": 0.315, "hole_barrier_ev": 3.114, "r2scan_gap_at_one_k_point_ev": 0.831}, "mean_of_all_stacks": {"electron_barrier_ev": 0.277, "hole_barrier_ev": 3.152, "percent_with_a_gap": 80.0}, "partly_crystallised": false, "strongest_bragg_peak_of_the_cations": 0.152, "mean_atom_of_the_channel_faces": {"bonds_to_insulator_anions": 2.188, "bonds_to_insulator_cations": 0.375, "bonds_along_the_face": 0.0, "share_with_under_four_bonds": 0.0}, "largest_force_left_ev_angstrom": 0.138, "quench_ps": 14.7, "structure_from_learned_potential": {"lattice_angstrom": [[11.361, 0.0, 0.0], [0.0, 11.361, 0.0], [0.0, 0.0, 32.869]], "sites_fractional": [["Ge", 0.9935, 0.9922, 0.4345], ["Ge", 0.2654, 0.2776, 0.432], ["Ge", 0.996, 0.4872, 0.4293], ["Ge", 0.2669, 0.7669, 0.4263], ["Ge", 0.5032, 0.977, 0.4307], ["Ge", 0.7469, 0.3324, 0.4626], ["Ge", 0.4722, 0.5036, 0.4323], ["Ge", 0.7869, 0.7788, 0.4284], ["Ge", 0.1232, 0.3692, 0.3854], ["Ge", 0.3821, 0.1276, 0.3934], ["Ge", 0.1246, 0.8847, 0.3882], ["Ge", 0.3699, 0.6245, 0.384], ["Ge", 0.6305, 0.3819, 0.3977], ["Ge", 0.8603, 0.1441, 0.3987], ["Ge", 0.6379, 0.8762, 0.3854], ["Ge", 0.8831, 0.6283, 0.388], ["Ge", 0.9932, 0.2394, 0.3472], ["Ge", 0.2555, 0.0067, 0.347], ["Ge", 0.0065, 0.7528, 0.3452], ["Ge", 0.2455, 0.4981, 0.3439], ["Ge", 0.5078, 0.2531, 0.3497], ["Ge", 0.7615, 0.011, 0.3469], ["Ge", 0.5039, 0.7507, 0.3452], ["Ge", 0.7506, 0.5007, 0.3483], ["Ge", 0.125, 0.125, 0.3024], ["Ge", 0.375, 0.375, 0.3024], ["Ge", 0.125, 0.625, 0.3024], ["Ge", 0.375, 0.875, 0.3024], ["Ge", 0.625, 0.125, 0.3024], ["Ge", 0.875, 0.375, 0.3024], ["Ge", 0.625, 0.625, 0.3024], ["Ge", 0.875, 0.875, 0.3024], ["Ge", 0.0, 0.0, 0.2592], ["Ge", 0.25, 0.25, 0.2592], ["Ge", 0.0, 0.5, 0.2592], ["Ge", 0.25, 0.75, 0.2592], ["Ge", 0.5, 0.0, 0.2592], ["Ge", 0.75, 0.25, 0.2592], ["Ge", 0.5, 0.5, 0.2592], ["Ge", 0.75, 0.75, 0.2592], ["Ge", 0.125, 0.375, 0.216], ["Ge", 0.375, 0.125, 0.216], ["Ge", 0.125, 0.875, 0.216], ["Ge", 0.375, 0.625, 0.216], ["Ge", 0.625, 0.375, 0.216], ["Ge", 0.875, 0.125, 0.216], ["Ge", 0.625, 0.875, 0.216], ["Ge", 0.875, 0.625, 0.216], ["Ge", 0.0, 0.25, 0.1728], ["Ge", 0.25, 0.0, 0.1728], ["Ge", 0.0, 0.75, 0.1728], ["Ge", 0.25, 0.5, 0.1728], ["Ge", 0.5, 0.25, 0.1728], ["Ge", 0.75, 0.0, 0.1728], ["Ge", 0.5, 0.75, 0.1728], ["Ge", 0.75, 0.5, 0.1728], ["Ge", 0.125, 0.125, 0.1296], ["Ge", 0.375, 0.375, 0.1296], ["Ge", 0.125, 0.625, 0.1296], ["Ge", 0.375, 0.875, 0.1296], ["Ge", 0.625, 0.125, 0.1296], ["Ge", 0.875, 0.375, 0.1296], ["Ge", 0.625, 0.625, 0.1296], ["Ge", 0.875, 0.875, 0.1296], ["Ge", 0.0029, 0.9981, 0.0864], ["Ge", 0.2567, 0.2446, 0.086], ["Ge", 0.9996, 0.5031, 0.0816], ["Ge", 0.2435, 0.7569, 0.0842], ["Ge", 0.4962, 0.0006, 0.0842], ["Ge", 0.742, 0.2613, 0.0857], ["Ge", 0.4946, 0.5025, 0.0828], ["Ge", 0.7535, 0.748, 0.0866], ["Ge", 0.1371, 0.3726, 0.0432], ["Ge", 0.3822, 0.1311, 0.037], ["Ge", 0.0991, 0.858, 0.0389], ["Ge", 0.3679, 0.6332, 0.0389], ["Ge", 0.6133, 0.372, 0.0368], ["Ge", 0.876, 0.1358, 0.0483], ["Ge", 0.6297, 0.8704, 0.0448], ["Ge", 0.8662, 0.6368, 0.0354], ["Ge", 0.019, 0.232, 0.0035], ["Ge", 0.22, 0.0096, 0.0014], ["Ge", 0.8976, 0.7802, 0.9756], ["Ge", 0.268, 0.4812, 0.9959], ["Ge", 0.5358, 0.223, 0.9823], ["Ge", 0.7508, 0.0126, 0.0073], ["Ge", 0.5159, 0.7459, 0.9971], ["Ge", 0.7108, 0.5297, 0.9939], ["O", 0.9785, 0.3024, 0.9579], ["Mg", 0.652, 0.1941, 0.6986], ["O", 0.2419, 0.729, 0.4796], ["Mg", 0.1841, 0.2639, 0.8382], ["Mg", 0.4078, 0.3289, 0.9225], ["O", 0.8598, 0.9462, 0.9704], ["Mg", 0.7907, 0.9214, 0.9084], ["Mg", 0.0406, 0.9679, 0.942], ["O", 0.3553, 0.0831, 0.7506], ["O", 0.9527, 0.7029, 0.8681], ["Mg", 0.4379, 0.0437, 0.6675], ["O", 0.0332, 0.488, 0.5583], ["O", 0.9343, 0.8601, 0.8007], ["O", 0.3871, 0.0165, 0.6104], ["O", 0.5674, 0.9938, 0.479], ["Mg", 0.3585, 0.8436, 0.5981], ["O", 0.0867, 0.015, 0.4781], ["O", 0.5463, 0.2411, 0.8347], ["O", 0.8147, 0.9026, 0.5452], ["In", 0.6421, 0.601, 0.51], ["O", 0.437, 0.7079, 0.888], ["O", 0.7185, 0.5143, 0.7147], ["In", 0.1152, 0.3706, 0.918], ["O", 0.0349, 0.7467, 0.5304], ["O", 0.3359, 0.1992, 0.6709], ["In", 0.3457, 0.2644, 0.7337], ["In", 0.4198, 0.7808, 0.5023], ["Mg", 0.3466, 0.9367, 0.8348], ["In", 0.9231, 0.1299, 0.8528], ["Mg", 0.4246, 0.3259, 0.6424], ["O", 0.4102, 0.9838, 0.8886], ["O", 0.5032, 0.0073, 0.8087], ["Mg", 0.631, 0.4523, 0.9068], ["O", 0.7012, 0.075, 0.7412], ["In", 0.1495, 0.8806, 0.5182], ["Mg", 0.4433, 0.1474, 0.5725], ["O", 0.2068, 0.8433, 0.8596], ["O", 0.37, 0.3917, 0.4511], ["In", 0.9218, 0.9637, 0.5895], ["O", 0.7568, 0.2104, 0.4962], ["Mg", 0.6598, 0.1293, 0.6106], ["O", 0.6665, 0.0478, 0.8997], ["O", 0.0802, 0.5167, 0.4732], ["Mg", 0.9828, 0.5612, 0.7592], ["O", 0.3591, 0.5623, 0.813], ["O", 0.5416, 0.2603, 0.6068], ["In", 0.7998, 0.7308, 0.828], ["O", 0.9229, 0.6876, 0.7226], ["O", 0.2479, 0.0912, 0.8275], ["Mg", 0.463, 0.401, 0.8252], ["O", 0.0678, 0.3337, 0.643], ["O", 0.2269, 0.9662, 0.9457], ["O", 0.7688, 0.0762, 0.8228], ["O", 0.6954, 0.8336, 0.8668], ["O", 0.9809, 0.4948, 0.9007], ["O", 0.5832, 0.4851, 0.7927], ["Mg", 0.1597, 0.2175, 0.6767], ["O", 0.1375, 0.9048, 0.7296], ["Mg", 0.7517, 0.6721, 0.7355], ["Mg", 0.2623, 0.8181, 0.6979], ["Mg", 0.9175, 0.2246, 0.6437], ["O", 0.5455, 0.5273, 0.5655], ["O", 0.954, 0.9789, 0.889], ["Mg", 0.5633, 0.4601, 0.7321], ["O", 0.5911, 0.3031, 0.9378], ["O", 0.9893, 0.422, 0.7254], ["O", 0.8983, 0.3873, 0.4592], ["In", 0.5336, 0.7442, 0.6811], ["Mg", 0.3581, 0.537, 0.6863], ["O", 0.215, 0.2479, 0.4815], ["O", 0.4313, 0.1549, 0.9457], ["O", 0.6012, 0.0636, 0.5593], ["Mg", 0.3445, 0.3358, 0.5111], ["O", 0.2594, 0.4349, 0.7205], ["O", 0.2465, 0.6896, 0.5784], ["O", 0.6664, 0.7385, 0.7817], ["Mg", 0.0216, 0.2946, 0.7681], ["O", 0.6321, 0.0869, 0.9811], ["O", 0.4266, 0.8867, 0.6995], ["O", 0.0973, 0.1058, 0.9812], ["In", 0.1183, 0.7222, 0.6253], ["O", 0.7464, 0.7199, 0.4753], ["Mg", 0.0301, 0.7867, 0.7562], ["In", 0.6569, 0.197, 0.7865], ["O", 0.598, 0.6292, 0.9703], ["O", 0.8031, 0.3147, 0.7781], ["Mg", 0.354, 0.5649, 0.8757], ["In", 0.2072, 0.052, 0.6093], ["O", 0.8919, 0.9682, 0.7097], ["O", 0.7906, 0.7521, 0.9367], ["O", 0.3737, 0.3861, 0.9765], ["O", 0.4881, 0.609, 0.473], ["O", 0.322, 0.8937, 0.5385], ["O", 0.0124, 0.2548, 0.5408], ["Mg", 0.298, 0.1033, 0.91], ["Mg", 0.8661, 0.7603, 0.5194], ["O", 0.4862, 0.8442, 0.9557], ["O", 0.8381, 0.1244, 0.6017], ["O", 0.7799, 0.6391, 0.5513], ["Mg", 0.6495, 0.9201, 0.5335], ["In", 0.3784, 0.5589, 0.5885], ["O", 0.259, 0.2737, 0.8956], ["O", 0.0667, 0.095, 0.6492], ["Mg", 0.8443, 0.6108, 0.9058], ["In", 0.3293, 0.8332, 0.9125], ["O", 0.8735, 0.5651, 0.8045], ["Mg", 0.5299, 0.0095, 0.9341], ["Mg", 0.8227, 0.3852, 0.7234], ["Mg", 0.6027, 0.3613, 0.5595], ["O", 0.1144, 0.6483, 0.7835], ["O", 0.3933, 0.8615, 0.4433], ["O", 0.5666, 0.7667, 0.5383], ["In", 0.1051, 0.4877, 0.6803], ["O", 0.7777, 0.2947, 0.6744], ["In", 0.7438, 0.4477, 0.8222], ["Mg", 0.6326, 0.6647, 0.5914], ["Mg", 0.8632, 0.7022, 0.6639], ["O", 0.0327, 0.7853, 0.9473], ["O", 0.2164, 0.6507, 0.6776], ["O", 0.7767, 0.3659, 0.5778], ["O", 0.002, 0.1232, 0.7922], ["O", 0.0967, 0.4003, 0.8079], ["In", 0.1516, 0.6047, 0.5261], ["O", 0.7531, 0.3372, 0.8748], ["O", 0.7699, 0.486, 0.9461], ["O", 0.995, 0.5892, 0.6381], ["Mg", 0.7254, 0.9591, 0.6952], ["Mg", 0.681, 0.4521, 0.6583], ["In", 0.1738, 0.0575, 0.7677], ["Mg", 0.0072, 0.392, 0.5081], ["O", 0.5438, 0.2783, 0.7368], ["In", 0.8707, 0.5215, 0.5898], ["O", 0.0885, 0.004, 0.5623], ["O", 0.5085, 0.4477, 0.6719], ["Mg", 0.6374, 0.2121, 0.8866], ["O", 0.4864, 0.2586, 0.5253], ["O", 0.3308, 0.3137, 0.7976], ["O", 0.215, 0.8751, 0.6405], ["Mg", 0.2417, 0.7036, 0.8208], ["Mg", 0.0888, 0.6393, 0.9155], ["O", 0.7069, 0.7867, 0.6889], ["Mg", 0.4468, 0.9372, 0.7584], ["O", 0.6686, 0.4274, 0.495], ["Mg", 0.2364, 0.471, 0.7818], ["Mg", 0.8712, 0.3655, 0.9171], ["Mg", 0.0299, 0.8523, 0.8551], ["O", 0.1468, 0.2129, 0.7346], ["Mg", 0.4077, 0.1531, 0.8097], ["In", 0.1562, 0.3606, 0.5858], ["O", 0.2524, 0.2031, 0.5693], ["Mg", 0.0357, 0.5486, 0.8406], ["O", 0.2939, 0.4431, 0.628], ["O", 0.1874, 0.5952, 0.8693], ["O", 0.1831, 0.5209, 0.9515], ["O", 0.2719, 0.4651, 0.5416], ["Mg", 0.6283, 0.9781, 0.8461], ["Mg", 0.8464, 0.2271, 0.5516], ["In", 0.8635, 0.0111, 0.7696], ["O", 0.4681, 0.4422, 0.8837], ["O", 0.4754, 0.716, 0.6211], ["O", 0.6143, 0.0606, 0.6632], ["O", 0.9002, 0.8709, 0.4507], ["O", 0.0275, 0.2557, 0.875], ["In", 0.4972, 0.6658, 0.7891], ["O", 0.7004, 0.586, 0.8722], ["O", 0.4692, 0.6262, 0.7245], ["Mg", 0.0343, 0.9477, 0.6796], ["O", 0.3681, 0.8085, 0.7909], ["Mg", 0.5986, 0.1442, 0.5071], ["Mg", 0.6074, 0.7189, 0.9021], ["O", 0.9629, 0.838, 0.6348], ["O", 0.7456, 0.5959, 0.6317], ["Mg", 0.1287, 0.1453, 0.5219]]}, "structure_after_r2scan": {"lattice_angstrom": [[11.361, 0.0, 0.0], [0.0, 11.361, 0.0], [0.0, 0.0, 32.869]], "sites_fractional": [["Ge", 0.9851, 0.9925, 0.4341], ["Ge", 0.2604, 0.2754, 0.4319], ["Ge", 0.9902, 0.4857, 0.43], ["Ge", 0.2604, 0.768, 0.426], ["Ge", 0.4974, 0.975, 0.4302], ["Ge", 0.7375, 0.3364, 0.4651], ["Ge", 0.4623, 0.5052, 0.4328], ["Ge", 0.7816, 0.7776, 0.4297], ["Ge", 0.1163, 0.3669, 0.3861], ["Ge", 0.3788, 0.1279, 0.3935], ["Ge", 0.1194, 0.8872, 0.3882], ["Ge", 0.3632, 0.6253, 0.3839], ["Ge", 0.6252, 0.3871, 0.3996], ["Ge", 0.8525, 0.1448, 0.3982], ["Ge", 0.6346, 0.8757, 0.3858], ["Ge", 0.8805, 0.6301, 0.3889], ["Ge", 0.9892, 0.2357, 0.3463], ["Ge", 0.2545, 0.0053, 0.3464], ["Ge", 0.0057, 0.752, 0.3449], ["Ge", 0.2417, 0.4947, 0.3437], ["Ge", 0.5067, 0.2535, 0.3499], ["Ge", 0.7606, 0.0088, 0.3462], ["Ge", 0.502, 0.7492, 0.345], ["Ge", 0.7499, 0.5001, 0.3484], ["Ge", 0.125, 0.125, 0.3024], ["Ge", 0.375, 0.375, 0.3024], ["Ge", 0.125, 0.625, 0.3024], ["Ge", 0.375, 0.875, 0.3024], ["Ge", 0.625, 0.125, 0.3024], ["Ge", 0.875, 0.375, 0.3024], ["Ge", 0.625, 0.625, 0.3024], ["Ge", 0.875, 0.875, 0.3024], ["Ge", 0.0, 0.0, 0.2592], ["Ge", 0.25, 0.25, 0.2592], ["Ge", 0.0, 0.5, 0.2592], ["Ge", 0.25, 0.75, 0.2592], ["Ge", 0.5, 0.0, 0.2592], ["Ge", 0.75, 0.25, 0.2592], ["Ge", 0.5, 0.5, 0.2592], ["Ge", 0.75, 0.75, 0.2592], ["Ge", 0.125, 0.375, 0.216], ["Ge", 0.375, 0.125, 0.216], ["Ge", 0.125, 0.875, 0.216], ["Ge", 0.375, 0.625, 0.216], ["Ge", 0.625, 0.375, 0.216], ["Ge", 0.875, 0.125, 0.216], ["Ge", 0.625, 0.875, 0.216], ["Ge", 0.875, 0.625, 0.216], ["Ge", 0.0, 0.25, 0.1728], ["Ge", 0.25, 0.0, 0.1728], ["Ge", 0.0, 0.75, 0.1728], ["Ge", 0.25, 0.5, 0.1728], ["Ge", 0.5, 0.25, 0.1728], ["Ge", 0.75, 0.0, 0.1728], ["Ge", 0.5, 0.75, 0.1728], ["Ge", 0.75, 0.5, 0.1728], ["Ge", 0.125, 0.125, 0.1296], ["Ge", 0.375, 0.375, 0.1296], ["Ge", 0.125, 0.625, 0.1296], ["Ge", 0.375, 0.875, 0.1296], ["Ge", 0.625, 0.125, 0.1296], ["Ge", 0.875, 0.375, 0.1296], ["Ge", 0.625, 0.625, 0.1296], ["Ge", 0.875, 0.875, 0.1296], ["Ge", 0.0024, 0.9984, 0.0868], ["Ge", 0.2559, 0.2456, 0.0863], ["Ge", 0.9988, 0.5029, 0.0831], ["Ge", 0.2425, 0.7563, 0.0847], ["Ge", 0.4948, 0.001, 0.085], ["Ge", 0.7412, 0.2623, 0.0864], ["Ge", 0.4945, 0.5012, 0.0834], ["Ge", 0.7531, 0.7466, 0.0875], ["Ge", 0.1319, 0.3717, 0.0443], ["Ge", 0.3781, 0.1278, 0.0371], ["Ge", 0.0941, 0.8542, 0.04], ["Ge", 0.3655, 0.6303, 0.0398], ["Ge", 0.6093, 0.3683, 0.0372], ["Ge", 0.8726, 0.1343, 0.0491], ["Ge", 0.6271, 0.8685, 0.0466], ["Ge", 0.8616, 0.6306, 0.0366], ["Ge", 0.0157, 0.2292, 0.0053], ["Ge", 0.2147, 0.0046, 0.0041], ["Ge", 0.8962, 0.7755, 0.9786], ["Ge", 0.2635, 0.4781, 0.9976], ["Ge", 0.5265, 0.2176, 0.985], ["Ge", 0.7466, 0.0098, 0.0096], ["Ge", 0.5153, 0.7422, 0.9998], ["Ge", 0.7083, 0.5226, 0.9953], ["O", 0.9746, 0.3003, 0.9601], ["Mg", 0.6386, 0.1916, 0.6996], ["O", 0.2338, 0.7286, 0.4793], ["Mg", 0.1736, 0.2571, 0.8396], ["Mg", 0.3999, 0.3214, 0.9244], ["O", 0.8568, 0.9402, 0.9735], ["Mg", 0.785, 0.9147, 0.9109], ["Mg", 0.0355, 0.9623, 0.9443], ["O", 0.3441, 0.0781, 0.7524], ["O", 0.9442, 0.6985, 0.8707], ["Mg", 0.4282, 0.0375, 0.6678], ["O", 0.0276, 0.4862, 0.5593], ["O", 0.9259, 0.8564, 0.8029], ["O", 0.3841, 0.0106, 0.6105], ["O", 0.559, 0.988, 0.4792], ["Mg", 0.3533, 0.8364, 0.5976], ["O", 0.0783, 0.0124, 0.4781], ["O", 0.5356, 0.2336, 0.8363], ["O", 0.8085, 0.8978, 0.549], ["In", 0.6342, 0.601, 0.5112], ["O", 0.4289, 0.6982, 0.8923], ["O", 0.705, 0.5135, 0.7174], ["In", 0.1094, 0.3689, 0.9196], ["O", 0.0292, 0.7413, 0.5331], ["O", 0.3235, 0.1929, 0.6716], ["In", 0.3309, 0.2582, 0.7339], ["In", 0.4129, 0.7821, 0.502], ["Mg", 0.3368, 0.9309, 0.8369], ["In", 0.9156, 0.1219, 0.8539], ["Mg", 0.4133, 0.3197, 0.6429], ["O", 0.4034, 0.9765, 0.8906], ["O", 0.494, 0.0012, 0.8102], ["Mg", 0.6235, 0.445, 0.9083], ["O", 0.6919, 0.0727, 0.7422], ["In", 0.1394, 0.8763, 0.5171], ["Mg", 0.4349, 0.1432, 0.5718], ["O", 0.1993, 0.8351, 0.8628], ["O", 0.3631, 0.3908, 0.4514], ["In", 0.9195, 0.9637, 0.5922], ["O", 0.7488, 0.2099, 0.4972], ["Mg", 0.6484, 0.1201, 0.6108], ["O", 0.6607, 0.0428, 0.9019], ["O", 0.0755, 0.5115, 0.4742], ["Mg", 0.9714, 0.5577, 0.7604], ["O", 0.3493, 0.5563, 0.8147], ["O", 0.5329, 0.2562, 0.6071], ["In", 0.7924, 0.7256, 0.8301], ["O", 0.9119, 0.6843, 0.7247], ["O", 0.2365, 0.084, 0.8289], ["Mg", 0.4525, 0.3932, 0.8265], ["O", 0.0523, 0.3292, 0.6425], ["O", 0.2218, 0.9593, 0.9487], ["O", 0.7599, 0.0709, 0.8244], ["O", 0.6887, 0.8282, 0.8695], ["O", 0.9739, 0.4909, 0.9028], ["O", 0.5719, 0.4796, 0.7946], ["Mg", 0.1405, 0.2075, 0.6756], ["O", 0.1289, 0.8978, 0.7304], ["Mg", 0.7405, 0.6716, 0.7369], ["Mg", 0.2533, 0.813, 0.6974], ["Mg", 0.8781, 0.2623, 0.634], ["O", 0.5395, 0.5222, 0.5679], ["O", 0.9481, 0.9738, 0.8915], ["Mg", 0.5505, 0.4549, 0.7338], ["O", 0.5817, 0.2972, 0.9403], ["O", 0.9783, 0.4188, 0.7264], ["O", 0.8891, 0.3898, 0.4607], ["In", 0.5236, 0.7396, 0.6825], ["Mg", 0.3466, 0.5323, 0.6877], ["O", 0.2139, 0.2406, 0.4815], ["O", 0.423, 0.1483, 0.9475], ["O", 0.5933, 0.0602, 0.5588], ["Mg", 0.3385, 0.3337, 0.5105], ["O", 0.2492, 0.43, 0.7223], ["O", 0.2419, 0.6822, 0.5789], ["O", 0.6572, 0.7329, 0.7845], ["Mg", 0.0104, 0.2895, 0.7686], ["O", 0.6265, 0.082, 0.9835], ["O", 0.4171, 0.8824, 0.7012], ["O", 0.0943, 0.1018, 0.9839], ["In", 0.1117, 0.7167, 0.6252], ["O", 0.743, 0.7168, 0.4769], ["Mg", 0.02, 0.7827, 0.7578], ["In", 0.6466, 0.192, 0.7879], ["O", 0.5953, 0.6242, 0.9736], ["O", 0.7923, 0.3106, 0.7792], ["Mg", 0.3463, 0.5579, 0.8773], ["In", 0.2039, 0.0422, 0.6086], ["O", 0.8826, 0.9601, 0.7119], ["O", 0.7877, 0.7459, 0.9405], ["O", 0.3662, 0.3791, 0.9786], ["O", 0.4792, 0.6058, 0.4751], ["O", 0.3118, 0.8898, 0.539], ["O", 0.0069, 0.2513, 0.5405], ["Mg", 0.2916, 0.0964, 0.9122], ["Mg", 0.8604, 0.7568, 0.5219], ["O", 0.4828, 0.8393, 0.9583], ["O", 0.8266, 0.12, 0.6023], ["O", 0.772, 0.6356, 0.5533], ["Mg", 0.6449, 0.9158, 0.5343], ["In", 0.3709, 0.5516, 0.5895], ["O", 0.2484, 0.2658, 0.8975], ["O", 0.0663, 0.0777, 0.6479], ["Mg", 0.8364, 0.6045, 0.9082], ["In", 0.3237, 0.8273, 0.9152], ["O", 0.8652, 0.5597, 0.8069], ["Mg", 0.5237, 0.0044, 0.9363], ["Mg", 0.8103, 0.3839, 0.7247], ["Mg", 0.5932, 0.3569, 0.5596], ["O", 0.1026, 0.6427, 0.7862], ["O", 0.3883, 0.8592, 0.4431], ["O", 0.5578, 0.7639, 0.5395], ["In", 0.0956, 0.4805, 0.6806], ["O", 0.7569, 0.2995, 0.676], ["In", 0.7334, 0.4436, 0.8233], ["Mg", 0.6247, 0.6615, 0.593], ["Mg", 0.8553, 0.7005, 0.6655], ["O", 0.029, 0.7801, 0.9495], ["O", 0.2059, 0.6446, 0.6788], ["O", 0.7932, 0.3526, 0.5868], ["O", 0.9932, 0.1179, 0.7938], ["O", 0.0865, 0.392, 0.8097], ["In", 0.1476, 0.6005, 0.5262], ["O", 0.7412, 0.3336, 0.876], ["O", 0.7638, 0.4779, 0.9474], ["O", 0.9863, 0.5863, 0.6397], ["Mg", 0.7163, 0.9567, 0.6962], ["Mg", 0.6665, 0.455, 0.6608], ["In", 0.1627, 0.0519, 0.7681], ["Mg", 0.9968, 0.3919, 0.5092], ["O", 0.5301, 0.2731, 0.7389], ["In", 0.8665, 0.5228, 0.5915], ["O", 0.082, 0.9993, 0.562], ["O", 0.4951, 0.4421, 0.6736], ["Mg", 0.6284, 0.2067, 0.8883], ["O", 0.4799, 0.2554, 0.5251], ["O", 0.3192, 0.3071, 0.799], ["O", 0.2144, 0.8651, 0.6396], ["Mg", 0.2322, 0.697, 0.8226], ["Mg", 0.0811, 0.6351, 0.9167], ["O", 0.6963, 0.7847, 0.6908], ["Mg", 0.4357, 0.9315, 0.7599], ["O", 0.672, 0.4254, 0.5031], ["Mg", 0.226, 0.4648, 0.7834], ["Mg", 0.8684, 0.3551, 0.9159], ["Mg", 0.0222, 0.8467, 0.8571], ["O", 0.1338, 0.2062, 0.7343], ["Mg", 0.397, 0.147, 0.81], ["In", 0.1472, 0.3538, 0.5858], ["O", 0.2457, 0.1974, 0.5701], ["Mg", 0.0265, 0.5428, 0.8419], ["O", 0.2821, 0.437, 0.629], ["O", 0.1791, 0.5859, 0.8711], ["O", 0.1767, 0.5177, 0.9538], ["O", 0.2659, 0.4592, 0.5425], ["Mg", 0.6204, 0.9724, 0.8479], ["Mg", 0.8419, 0.2169, 0.5508], ["In", 0.853, 0.0065, 0.7711], ["O", 0.4593, 0.4339, 0.8853], ["O", 0.4683, 0.7102, 0.6226], ["O", 0.6042, 0.0566, 0.6643], ["O", 0.8935, 0.8714, 0.4518], ["O", 0.0078, 0.2543, 0.8784], ["In", 0.4869, 0.6596, 0.7901], ["O", 0.6922, 0.5811, 0.8744], ["O", 0.4581, 0.6218, 0.7261], ["Mg", 0.0232, 0.9424, 0.681], ["O", 0.3593, 0.8025, 0.7936], ["Mg", 0.5905, 0.1397, 0.5064], ["Mg", 0.5996, 0.7121, 0.9037], ["O", 0.9564, 0.8324, 0.6366], ["O", 0.7373, 0.5938, 0.6337], ["Mg", 0.1232, 0.141, 0.5214]]}, "definitions": "The barrier for holes is the channel's valence edge less the insulator's, and that for electrons is the insulator's conduction edge less the channel's. By our own rule, the glass's valence edge passes over one filled level for every 20 anions, which in oxides usually puts it 0.2 to 0.7 eV under the highest, and with nitrogen can put it further. Its conduction edge passes over up to as many empty levels that are spread over fewer than ten atoms.", "run_times": ["r²SCAN and HSE06 on the channel's crystal in our DFT code (8 atoms): 44 s on 16 vCPUs (Intel Xeon).", "melt, quench and vibrations of the glass with PET-MAD, 6 runs (129 atoms): 2,327 to 3,607 s each on 4 vCPUs (AMD EPYC).", "r²SCAN relaxation of the glass in our DFT code, 6 runs (129 atoms): 152 to 751 s each on 16 vCPUs (Intel Xeon).", "levels of the glass in our DFT code, once with HSE06 and twice with dielectric-dependent PBE0, 6 runs (129 atoms): 602 to 876 s each on 16 vCPUs (Intel Xeon).", "melt and quench of the insulator on the channel with PET-MAD, 10 runs (261 atoms): 727 to 1,383 s each on 16 vCPUs (AMD EPYC, Intel Xeon).", "r²SCAN relaxation of the stack in our DFT code, 10 runs (261 atoms): 333 to 827 s each on 16 vCPUs (Intel Xeon)."]}